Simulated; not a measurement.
{"formula": "SrCaSn", "space_group": "P2_1/m", "property": "Mössbauer parameters", "of": {"nucleus": "119Sn"}, "method": {"name": "r²SCAN", "program": "dft", "known_error": "In our tests its isomer shifts missed 27 measured ones by 0.12 mm/s on average, and its splittings were typically a quarter off, and too large for tin(II)."}, "notes": ["The parameters are for atoms at rest. Velocities are for the γ ray of 23.87 keV. The splitting has the sign of eQVzz, for the excited level's tabulated quadrupole moment Q of −132 mb (Stone, IAEA, INDC(NDS)-0833, 2021). A site's number counts its element's sites in the structure's order.", "The isomer shift is against CaSnO₃ or SnO₂, from the density at the nucleus by a straight line that is fitted to the measured shifts of 27 sites. How well it ranks similar crystals hasn't been tested.", "Spin–orbit coupling is left out, which can move the gradients at and beside Sn. In our tests it moved some heavy elements' by next to nothing, and Bi's in Bi₂Se₃ by over half.", "Where the asymmetry is near 1, the signs and Vzz's axis say little."], "structure": {"cell": {"a": 8.469, "b": 5.111, "c": 14.645, "beta": 89.95}, "sites": [["Sr", "2e", 0.0098, 0.25, 0.2042], ["Sr", "2e", 0.524, 0.25, 0.1215], ["Sr", "2e", 0.6435, 0.25, 0.4134], ["Ca", "2e", 0.0161, 0.25, 0.5912], ["Ca", "2e", 0.1521, 0.25, 0.9567], ["Ca", "2e", 0.6451, 0.25, 0.7125], ["Sn", "2e", 0.2288, 0.25, 0.4079], ["Sn", "2e", 0.2747, 0.25, 0.7476], ["Sn", "2e", 0.7668, 0.25, 0.9236]], "relaxed_in": "r²SCAN", "starting_structure": "a calculated one from the Alexandria database"}, "values": {"sites": {"Sn1": {"isomer_shift_mm_per_s": 1.8, "quadrupole_splitting_mm_per_s": -0.36, "Vzz_1e21_V_per_m2": 3.82, "asymmetry": 0.94, "Vzz_axis": "at 81° to its shortest bond (to Ca)"}, "Sn2": {"isomer_shift_mm_per_s": 1.78, "quadrupole_splitting_mm_per_s": -0.26, "Vzz_1e21_V_per_m2": 3.13, "asymmetry": 0.34, "Vzz_axis": "along b"}, "Sn3": {"isomer_shift_mm_per_s": 1.8, "quadrupole_splitting_mm_per_s": 0.39, "Vzz_1e21_V_per_m2": -4.17, "asymmetry": 0.93, "Vzz_axis": "along b"}}, "mean_isomer_shift_mm_per_s": 1.79}, "ground_state": {"method": "r²SCAN", "program": "dft", "energy_above_hull_meV_per_atom": 19, "magnetic_order": "none"}, "notes_on_the_results": {"notes": ["By Löwdin's projections, Sn1's valence shell holds 1.40 s and 3.66 p electrons, of which the p orbital along the axis of Vzz holds 1.20 electrons, and the two across it 1.23 each on average; Sn2's valence shell holds 1.36 s and 3.60 p electrons, of which the p orbital along the axis of Vzz holds 1.18 electrons, and the two across it 1.21 each on average; Sn3's valence shell holds 1.38 s and 3.61 p electrons, of which the p orbital along the axis of Vzz holds 1.23 electrons, and the two across it 1.19 each on average. These counts move charge from anions to cations, so they compare only between sites with like neighbours, and to about 0.03 electron. In our tests an imbalance of under 0.2 electron followed the gradient poorly. In a few test crystals an s electron was worth about +3.6 mm/s of shift, and a p electron −0.4.", "The remaining notes are on the crystal's structure and ground state.", "The crystal lies 19 meV per atom above another structure of this formula, a measured one (COD 1528699) in space group Pnma.", "At its size, the gap in r²SCAN is typically 20 to 40% too narrow, by our tests, and can be under half the real one."]}, "run_times": {"this_property": ["r²SCAN single point with electric field gradients (18 atoms, 60 k-points): 11 s on 16 vCPUs (AMD EPYC).", "r²SCAN single point (18 atoms, 60 k-points): 17 s on 16 vCPUs (AMD EPYC).", "Together these used 7.5 vCPU-minutes."]}}